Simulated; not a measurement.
{"formula": "CaY6S8", "space_group": "Fm-3m", "property": "electric field gradients and quadrupole couplings", "method": {"name": "r²SCAN", "program": "dft", "known_error": "In our tests on 74 crystals, 83 quadrupole couplings of various elements lay typically 10% from the measured ones, and within 25% four times in five, though small ones can be far off."}, "notes": ["The gradients are for atoms at rest. Vzz is the tensor's principal value of largest size. A coupling is the size of eQVzz/h, for the isotope's tabulated quadrupole moment Q (Stone, IAEA, INDC(NDS)-0833, 2021). A site's number counts its element's sites in the structure's order."], "caution": "Some of these results are doubtful; see the notes after them.", "values": {"sites": {"Ca": {"Vzz_1e21_V_per_m2": 0.0}, "Y": {"Vzz_1e21_V_per_m2": 0.87, "asymmetry": 0.16}, "S1": {"Vzz_1e21_V_per_m2": 0.0}, "S2": {"Vzz_1e21_V_per_m2": -2.68, "asymmetry": 0.0, "Vzz_axis": "along ⟨100⟩ (towards a neighbouring Ca)", "isotope": "33S", "quadrupole_coupling_size_MHz": 4.51, "highest_NQR_line_MHz": 2.25}}}, "structure": {"cell": {"a": 11.048}, "sites": [["Ca", "4a", 0, 0, 0], ["Y", "24d", 0, 0.25, 0.25], ["S", "8c", 0.25, 0.25, 0.25], ["S", "24e", 0.2509, 0, 0]], "relaxed_in": "r²SCAN", "starting_structure": "a calculated one from the Alexandria database"}, "ground_state": {"method": "r²SCAN", "program": "dft", "energy_above_hull_meV_per_atom": 11, "magnetic_order": "none"}, "notes_on_the_results": {"notes": ["By Löwdin's projections, S2's p orbital along the axis of Vzz holds 1.65 electrons, and the two across it 1.58 each on average. These counts move charge from anions to cations, so they compare only between sites with like neighbours, and to about 0.03 electron. In our tests an imbalance of under 0.2 electron followed the gradient poorly.", "At Y, a coarser mesh of k-points may change the gradient by up to a quarter, or by 0.04 × 10²¹ V/m² where it is small."]}, "run_times": {"this_property": ["r²SCAN single point with electric field gradients, 2 runs (15 atoms): 13 s (7×7×7 k-mesh) and 15 s (8×8×8 k-mesh) on 4 vCPUs (AMD EPYC).", "r²SCAN single point (15 atoms, 7×7×7 k-mesh): 16 s on 4 vCPUs (AMD EPYC).", "Together these used 2.9 vCPU-minutes."]}}